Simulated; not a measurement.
{"reaction": "MgCl(hmds) → MgCl + hmds", "what": "Loss of hmds from (bis(trimethylsilyl)amido)chloromagnesium as a radical, in the gas", "ligands": {"hmds": "bis(trimethylsilyl)amido"}, "about": "Each species is calculated as one uncharged molecule in vacuum, in its lowest form found, whatever its form in a real solid, liquid or vapour. Molecules are chosen to fill series, and some have never been made.", "series": ["Loss of hmds from MCl(hmds) as a radical, in the gas", "Loss of X from MgClX as a radical, in the gas", "Loss of hmds from Mg(hmds)Z as a radical, in the gas"], "method": {"program": "The DFT code, in Gaussian basis sets, with all electrons and scalar relativity (X2C).", "structures": "Shapes, conformers and spins were searched with the learned potential OrbMol-v2. The lowest few of each spin were then relaxed in PBE0-D3(BJ), which also gave the harmonic vibrations. That used x2c-TZVPPall on C and H, and the energies' basis on other atoms.", "energies": "Single points on those structures, each with a search for lower electronic states, in x2c-TZVPPall (quadruple zeta from K on) with added diffuse functions, and with no counterpoise correction. Open shells are unrestricted, and so is a singlet where that lowers it. Each species has the spin that is lowest in ωB97M-V, which is the main method. ωB97M(2) is a double hybrid.", "CCSD(T)": "On restricted Hartree–Fock orbitals, in x2c-TZVPPall, plus MP2's change on going to x2c-QZVPPall with added diffuse functions. Hf to Hg instead have cc-pwCVTZ-PP and cc-pwCVQZ-PP, with core potentials. The valence is correlated, with any shells just under it, and the rest is frozen. It isn't extrapolated to a complete basis.", "thermal_terms": "An ideal gas at 1 bar, of rigid rotors with PBE0-D3(BJ)'s unscaled harmonic vibrations. The entropy of modes under about 100 cm⁻¹ is damped by Grimme's formula. Only one conformer counts, so entropies and free energies of floppy molecules are rough. All the methods share these terms, and the spin–orbit shift.", "charges_and_bond_orders": "Intrinsic charges and spin populations come from the DFT code's own form of intrinsic atomic orbitals, and bond orders are Wiberg–Mayer indices in similar orbitals.", "spin_orbit_coupling": "Only degenerate radicals' first-order lowering is counted, from their PBE0 orbitals, or for a free atom from the DFT code's built-in PBE atom."}, "check_against_measurements": "This reaction counts as unchecked, as the check had too few cases like it. On 36 measured main-group bond enthalpies (nearly all to H, halogens or alkyls, and none of them to Ga or In), ωB97M-V is off by a mean of 10 kJ/mol (3.1%), and passes the marks that were set beforehand.", "check_of_the_search": "Of 139 random reactions that were searched again, with 2.5 times the effort and other random starts, 0 of 263 species and 2 of 32 saddles came out over 4 kJ/mol lower. The largest fall in a barrier was 41 kJ/mol (13%). The reaction enthalpies moved by a mean of 0.1 kJ/mol (0.04%). That leaves out 1 whose repeat hadn't ended.", "products_less_reactants": {"enthalpy_at_298_K_kJ_per_mol": {"ωB97M-V": 400.7, "PBE0-D3(BJ)": 379.1, "r²SCAN-D4": 372.5, "ωB97M(2)": 389.9, "CCSD(T)": 406.5}, "agreement": "The 5 values agree on its sign. They span 34 kJ/mol, or 8% of ωB97M-V's.", "its_parts_kJ_per_mol": {"ωB97M-V electronic energy": 405.9, "spin–orbit shift": 0.0, "PBE0-D3(BJ) zero-point energy": -6.2, "heating to 298 K": 1.0}, "PBE0-D3(BJ)_entropy_at_298_K_J_per_mol_K": 166, "ωB97M-V_Gibbs_energy_at_1_bar_kJ_per_mol": {"298 K": 351, "500 K": 316, "700 K": 281}, "D3(BJ)_dispersion's_part_of_PBE0's_value_kJ_per_mol": 16.1}, "the_broken_bond_in_PBE0-D3(BJ)": {"ligand": "hmds", "distances_Å": {"Mg–N": 1.913}, "bond_order": 0.3, "relaxed_force_constant_N_per_m": 232, "ligand's_intrinsic_charge_e": -0.83, "ligand's_Bader_charge_e": -0.84, "electronic_energy_to_part_the_unrelaxed_fragments_kJ_per_mol": 403, "their_relaxation_afterwards_kJ_per_mol": {"the rest": 0, "the ligand": -20}}, "ceilings_on_the_rate": {"method": "A rough ceiling, as no path was searched: the equilibrium constant, times the rate at which the two products would rejoin if every collision of hard spheres 5 Å across did so, and at most kT/h. A barrier to rejoining, a change of spin or the need to line up makes the real rate lower, perhaps by powers of ten. It's the forward rate alone, in the high-pressure limit, so a small molecule at a reactor's pressure can be far slower, and a surface far faster. The rates aren't checked against measurements, and an error of 10 kJ/mol changes one 8-fold at 300 °C. The methods share their entropies, whose error can be tenfold too, and isn't in the spread.", "200 °C": {"log10_of_the_rate_per_s": {"ωB97M-V": -25.6, "PBE0-D3(BJ)": -23.2, "r²SCAN-D4": -22.5, "ωB97M(2)": -24.4, "CCSD(T)": -26.3}, "spread_across_methods_in_powers_of_ten": 3.8, "in_ωB97M-V": {"set_by": "the products' parting", "ΔH_kJ_per_mol": 399, "log10_of_the_prefactor_of_exp(−ΔH/RT)_per_s": 18.5}}, "300 °C": {"log10_of_the_rate_per_s": {"ωB97M-V": -17.9, "PBE0-D3(BJ)": -15.9, "r²SCAN-D4": -15.3, "ωB97M(2)": -16.9, "CCSD(T)": -18.4}, "spread_across_methods_in_powers_of_ten": 3.1, "in_ωB97M-V": {"set_by": "the products' parting", "ΔH_kJ_per_mol": 398, "log10_of_the_prefactor_of_exp(−ΔH/RT)_per_s": 18.4}}, "400 °C": {"log10_of_the_rate_per_s": {"ωB97M-V": -12.5, "PBE0-D3(BJ)": -10.8, "r²SCAN-D4": -10.3, "ωB97M(2)": -11.6, "CCSD(T)": -12.9}, "spread_across_methods_in_powers_of_ten": 2.6, "in_ωB97M-V": {"set_by": "the products' parting", "ΔH_kJ_per_mol": 397, "log10_of_the_prefactor_of_exp(−ΔH/RT)_per_s": 18.4}}}, "species": [{"species": "MgCl(hmds)", "name": "(bis(trimethylsilyl)amido)chloromagnesium", "formula": "C6H18ClMgNSi2", "spin": "singlet", "starts_relaxed": {"by the learned potential": 32, "by DFT, until clearly higher": 2}, "in_PBE0-D3(BJ)": {"bonds_to_the_centre": [{"ligand": "Cl", "count": 1, "distances_Å": {"Mg–Cl": 2.186}, "bond_order": 0.38, "relaxed_force_constant_N_per_m": 194, "ligand's_intrinsic_charge_e": -0.8}, {"ligand": "hmds", "count": 1, "distances_Å": {"Mg–N": 1.913}, "bond_order": 0.3, "relaxed_force_constant_N_per_m": 232, "ligand's_intrinsic_charge_e": -0.83}], "angles_degrees": {"Cl–Mg–N": [169]}, "centre's_charge_e": {"intrinsic": 1.62, "Bader": 1.7}, "dipole_moment_D": 2.89, "highest_filled_level_eV": -6.9, "orbital_gap_eV": 5.9, "zero_point_energy_kJ_per_mol": 601.3, "entropy_at_298_K_J_per_mol_K": 596, "strongest_harmonic_infrared_bands_[cm⁻¹,km/mol]": [[830, 193], [846, 148], [898, 248], [1070, 633], [1272, 177]], "atoms_Å": "Mg 0.000 0.000 0.000; Cl 1.454 0.528 -1.545; C -1.597 -2.958 2.476; Si -0.874 -1.233 2.401; C 0.971 -1.411 1.938; C -0.968 -0.462 4.104; N -1.505 -0.261 1.152; Si -3.055 0.422 0.896; C -3.095 1.083 -0.864; C -4.423 -0.844 1.106; C -3.389 1.846 2.072; H -1.502 -3.466 1.514; H -2.661 -2.918 2.721; H -1.102 -3.568 3.235; H 1.152 -1.927 0.982; H 1.483 -2.031 2.677; H 1.527 -0.463 1.935; H -0.458 -1.073 4.852; H -0.523 0.535 4.113; H -2.010 -0.360 4.417; H -2.313 1.830 -1.038; H -2.963 0.280 -1.596; H -4.048 1.569 -1.086; H -4.262 -1.711 0.462; H -4.473 -1.200 2.138; H -5.398 -0.415 0.861; H -3.362 1.511 3.111; H -2.638 2.631 1.959; H -4.371 2.291 1.891"}}, {"species": "MgCl", "name": "magnesium monochloride", "formula": "ClMg", "spin": "doublet", "⟨S²⟩_in_ωB97M-V": 0.751, "starts_relaxed": {"by the learned potential": 8, "by DFT, until clearly higher": 1}, "in_PBE0-D3(BJ)": {"bonds_to_the_centre": [{"ligand": "Cl", "count": 1, "distances_Å": {"Mg–Cl": 2.211}, "bond_order": 0.33, "relaxed_force_constant_N_per_m": 173, "ligand's_intrinsic_charge_e": -0.87}], "centre's_charge_e": {"intrinsic": 0.87, "Bader": 0.87}, "centre's_intrinsic_spin_population": 0.88, "dipole_moment_D": 3.41, "highest_filled_level_eV": -5.79, "orbital_gap_eV": 2.95, "zero_point_energy_kJ_per_mol": 2.7, "entropy_at_298_K_J_per_mol_K": 234, "strongest_harmonic_infrared_bands_[cm⁻¹,km/mol]": [[452, 73]], "atoms_Å": "Mg 0.000 0.000 0.000; Cl 0.024 0.766 2.074"}}, {"species": "hmds", "name": "bis(trimethylsilyl)aminyl radical", "formula": "C6H18NSi2", "smiles": "C[Si](C)(C)[N][Si](C)(C)C", "spin": "doublet", "⟨S²⟩_in_ωB97M-V": 0.754}], "run_times": ["search over shapes, conformers and spins, with the learned potential OrbMol-v2, 3 runs (2 to 29 atoms): 18 to 189 s each on 4 vCPUs (AMD EPYC, Intel Xeon).", "PBE0-D3(BJ) relaxations and vibrations, in the DFT code (29 atoms): 286 s on 16 vCPUs (AMD EPYC).", "single points in four functionals, with PBE0's charges and bond orders, in the DFT code (29 atoms): 167 s on 16 vCPUs (AMD EPYC).", "PBE0-D3(BJ) relaxations and vibrations, in the DFT code (2 atoms): 16 s on 4 vCPUs (AMD EPYC).", "single points in four functionals, with PBE0's charges and bond orders, in the DFT code (2 atoms): 14 s on 4 vCPUs (AMD EPYC).", "PBE0-D3(BJ) relaxations and vibrations, in the DFT code (27 atoms): 251 s on 8 vCPUs (AMD EPYC).", "single points in four functionals, with PBE0's charges and bond orders, in the DFT code (27 atoms): 218 s on 8 vCPUs (AMD EPYC).", "CCSD(T) in a triple-zeta basis, and MP2 in a quadruple-zeta one, in the DFT code, 2 runs (27 to 29 atoms): 47 to 80 s each on one H200.", "CCSD(T) in a triple-zeta basis, and MP2 in a quadruple-zeta one, in the DFT code (2 atoms): 9 s on 4 vCPUs (AMD EPYC).", "PBE0-D3(BJ) single points of the two unrelaxed fragments, in the DFT code (27 atoms): 19 s on 8 vCPUs (AMD EPYC)."]}